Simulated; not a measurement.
{"property": "hyperfine couplings of a paramagnetic defect, as ESR and ENDOR would see them", "host": "wurtzite AlN", "formula": "AlN", "defect": "Ag on a site of Al", "symbol": "Ag_Al", "charge": -1, "spin_S": "1/2", "method": "Every coupling is calculated by DFT, and not measured, in the plane-wave PAW program VASP 6.6.1 (a patched build), with the tensors as in Szász, Hornos, Marsman and Gali (Phys. Rev. B 88, 075202). Each is under its method's name: the screened hybrid HSE06; DD-PBE0, an unscreened hybrid with a share of 1/ε∞ = 0.236 of exact exchange (with ε∞ from r²SCAN in our DFT code); the meta-GGA r²SCAN; or the GGA PBEsol. With less exact exchange a trapped carrier tends to spread further. The cell has 160 sites, on r²SCAN's lattice from our DFT code, with the Γ point alone, a cutoff of 400 eV and the PAW files Ag_sv_GW, Al_GW and N. The starting structure and the spin came from an earlier search over sites, shapes and spins, in r²SCAN and HSE06 in our DFT code. HSE06 relaxed it at that spin, aiming at forces under 0.05 eV/Å. Each method was then made self-consistent at that one structure and spin, from HSE06's orbitals. To show the one k-point's error, which is probably smaller in the hybrids, PBEsol was also run on a 2×2×2 Monkhorst–Pack mesh. The contact term includes VASP's perturbative term for the core's polarisation at Ag and N, which VASP finds with a GGA's potential in every method. It leaves out the frozen core's polarisation at Al. The calculation is scalar-relativistic, with no spin–orbit coupling, and so has no g shift and no orbital term. It has no vibrations either. Nuclear spins, moments and abundances are from EasySpin's table, after Stone (IAEA INDC(NDS)-0658 and 0650).", "lab_check": "For transition-metal guests' own nuclei, the method missed its check against 28 measured couplings: HSE06's median error in a coupling's size was 39%, with 8 within 30%. DD-PBE0's was 39%, r²SCAN's 51% and PBEsol's 48%. Even the 16 d³ and d⁵ ions of V to Fe, which have little orbital moment, were all too small in size in HSE06, by 30 to 57%. The 5 d⁷ and d⁸ ions of Co, Ni and Cu, whose orbital term is left out, were all too large, by 15 to 216%. For nuclei other than transition-metal guests' own, the method passed its check against 73 measured couplings of 45 centres: HSE06's median error in a coupling's size was 7%, with 65 within 30%. DD-PBE0's was 7%, r²SCAN's 10% and PBEsol's 19%. HSE06's median error in 16 measured quadrupole couplings' sizes was 8%, and 58 of 71 centres had the point group of their source's model. Signs weren't checked, and many of the measured values were read from abstracts or from others' tables. Another 8 measured centres have no finished calculation.", "known_error": "In tests in HSE06 on a few centres, the largest coupling of the atom with the most spin changed by up to 7% in a cell twice as large (5 centres, in SiC, AlN, Si₃N₄ and HfO₂), by up to 3% with a higher cutoff and finer grids (9 centres), and by under 1% when relaxed further (10). In the first two of those tests, weaker couplings changed by up to 11% and 6%. All of those were at the Γ point. For five more centres in smaller cells of InGaZnO₄, In₂O₃ and ZnO, three of them at a mean-value point, the higher cutoff and finer grids changed none by over 4%. In narrower gaps the spin reaches further, and the errors are larger: for Se⁺ in Si, in PBEsol, 512 sites on a mesh changed the nearest Si's coupling by about 20%, and a weaker one by over a factor of two. Each PAW file was tested on a few small radicals or free ions, against all-electron X2C in PySCF in the same functional, with the coupling's operator by our own code. Each isotope below has VASP's error in a for the worst test with s-like spin, and for the worst with pure p or d spin, whose a comes from polarisation alone, where there was such a test. Those errors are percentages of the all-electron HSE06 value, and a positive one lies on the side away from zero. With p or d spin, much of r²SCAN's and PBEsol's difference from HSE06 in a is this error in the core's treatment, so b and the atoms' spins compare the functionals more fairly. The field gradients weren't tested in that way. Quadrupole couplings of B, Zn, Ga, Ge and In may be somewhat off. Searching 47 defects again, with three times the random moves, found a state that was over 0.1 eV lower at 5 of their 154 stable charges (3%), all in oxides.", "definitions": "Couplings are for H = S·A·I, with the state's whole spin S, and include the sign of the isotope's magnetic moment. The isotropic part a is the contact term. The axial part b is half of the dipolar principal value of largest size, so an axial tensor has a + 2b along its axis and a − b across it. At g = 2, 28.0 MHz splits a line by 1 mT. Vzz is the electric field gradient's principal value of largest size, and η is |Vxx − Vyy|/|Vzz|. In the methods other than HSE06, b and Vzz are from the principal values whose axes lie nearest to HSE06's. An atom's spin is the net spin, in electrons, of all the space that is nearer to it than to any other atom, so a vacancy's is shared among its neighbours. The parts by angular momentum are those within its PAW sphere, which misses much of a diffuse orbital and can take in some of a neighbour's. Places are in Å from the defect's middle. They and the axes are in the Cartesian frame of the primitive cell below. A small v is a vacancy.", "notes": ["Spin lies in the d shell of Ag. Except in high-spin d⁵ and octahedral d³, the missing orbital term can change its couplings by up to a factor of three, or even their sign.", "The quadrupole coupling of Al may be somewhat too small, through its PAW file."], "structure_in_HSE06": {"in_words": "One Ag lies on a 4-fold site of Al, with 4 N at 2.14 to 2.18 Å.", "atoms_as_element_x_y_z_spin": ["Ag 0.00 0.00 0.00 0.32", "N 0.00 -0.01 2.14 0.37", "N 0.00 2.08 -0.65 0.07", "N 1.80 -1.05 -0.65 0.07", "N -1.80 -1.05 -0.66 0.07"]}, "spin_on_all_atoms_by_element": {"HSE06": {"Ag": 0.32, "Al": 0.01, "N": 0.67}, "DD-PBE0": {"Ag": 0.32, "Al": 0.01, "N": 0.67}, "r²SCAN": {"Ag": 0.3, "Al": 0.02, "N": 0.68}, "PBEsol": {"Ag": 0.29, "Al": 0.04, "N": 0.67}, "PBEsol on the mesh": {"Ag": 0.29, "Al": 0.04, "N": 0.67}}, "isotopes": {"¹⁰⁷Ag": {"I": "1/2", "γ/2π_MHz/T": -1.731, "natural_abundance_percent": 51.839, "tests_on_radicals": {"with pure d spin": {"all_electron_a_in_HSE06_MHz": 108, "VASP's_error_percent": {"HSE06": 2}}, "with s-like spin": {"all_electron_a_in_HSE06_MHz": -1759, "VASP's_error_percent": {"HSE06": 1, "r²SCAN": 1, "PBEsol": 0}}, "VASP's_error_in_b_in_HSE06_percent": 1}}, "¹⁴N": {"I": "1", "γ/2π_MHz/T": 3.078, "Q_barn": 0.02044, "natural_abundance_percent": 99.632, "tests_on_radicals": {"with s-like spin": {"all_electron_a_in_HSE06_MHz": 127, "VASP's_error_percent": {"HSE06": 2, "r²SCAN": 13, "PBEsol": 5}}, "with pure p spin": {"all_electron_a_in_HSE06_MHz": 26.2, "VASP's_error_percent": {"HSE06": 6, "r²SCAN": 67, "PBEsol": 22}}, "VASP's_error_in_b_in_HSE06_percent": 3}}, "²⁷Al": {"I": "5/2", "γ/2π_MHz/T": 11.103, "Q_barn": 0.1466, "natural_abundance_percent": 100.0, "tests_on_radicals": {"with s-like spin": {"all_electron_a_in_HSE06_MHz": 640, "VASP's_error_percent": {"HSE06": -1, "r²SCAN": -5, "PBEsol": 0}}, "with pure p spin": {"all_electron_a_in_HSE06_MHz": -118, "VASP's_error_percent": {"HSE06": 4, "r²SCAN": 11, "PBEsol": -4}}, "VASP's_error_in_b_in_HSE06_percent": 0}}}, "about_the_shells": "No symmetry was imposed on the runs. The approximate point group has those of the crystal's operations that keep the nearby atoms within 0.07 Å (0.2 Å in a flexible network, if its bonds match), and the main spins and their couplings within 15%, in HSE06 or on a mesh if one was run. Spins and tensors are averaged over it, since the supercell and its k-point often have less symmetry than the defect. Where they split like nuclei by more than that, the group found is too low. A shell is the nuclei of one element that lie about as far from the defect's middle and whose principal values match within about 5% of the largest, by symmetry or by chance. Its values are their mean, and its place, neighbours and axis are those of one of them. Only the defect's own atoms, those with the most spin and the most strongly coupled are given, and none that lies nearly as close to the defect's image in the next cell. The values are for one frozen structure, whose spin can be gathered on fewer atoms than ESR finds. A real centre that hops or tunnels between like distortions shows their average, and one on another of the host's sites may differ.", "approximate_point_group": "C3v", "shells": [{"nucleus": "¹⁰⁷Ag", "count": 1, "role": "the defect's own", "place_Å": "0.00 0.00 0.00", "from_the_nearest_atom_with_the_most_spin_Å": 2.14, "neighbours": "4 N at 2.14 to 2.18 Å", "spin_on_each_atom": {"HSE06": 0.316, "DD-PBE0": 0.316, "r²SCAN": 0.301, "PBEsol": 0.289, "PBEsol on the mesh": 0.29}, "spin_in_its_sphere_in_HSE06": {"s": -0.005, "p": 0.011, "d": 0.29, "f": 0.001}, "isotropic_a_MHz": {"HSE06": 81.1, "DD-PBE0": 80.1, "r²SCAN": 62.7, "PBEsol": 31.7, "PBEsol on the mesh": 30.3}, "core's_part_of_a_in_HSE06_MHz": 11.9, "axial_b_MHz": {"HSE06": -28.4, "DD-PBE0": -28.4, "r²SCAN": -25.7, "PBEsol": -24.9, "PBEsol on the mesh": -24.7}, "principal_values_in_HSE06_MHz": [110, 110, 24.3], "axis_of_b_in_HSE06": "0.00 0.00 1.00"}, {"nucleus": "¹⁴N", "count": 1, "role": "the one with the most spin in HSE06", "place_Å": "0.00 -0.01 2.14", "neighbours": "3 Al at 1.86 to 1.87 Å and 1 Ag at 2.14 Å", "spin_on_each_atom": {"HSE06": 0.372, "DD-PBE0": 0.37, "r²SCAN": 0.347, "PBEsol": 0.311, "PBEsol on the mesh": 0.311}, "spin_in_its_sphere_in_HSE06": {"s": 0.012, "p": 0.252}, "isotropic_a_MHz": {"HSE06": 21.5, "DD-PBE0": 20.9, "r²SCAN": 29.1, "PBEsol": 15.2, "PBEsol on the mesh": 15.5}, "core's_part_of_a_in_HSE06_MHz": -18.7, "axial_b_MHz": {"HSE06": 18.8, "DD-PBE0": 18.7, "r²SCAN": 17.7, "PBEsol": 15.3, "PBEsol on the mesh": 15.2}, "principal_values_in_HSE06_MHz": [59.0, 2.73, 2.73], "axis_of_b_in_HSE06": "0.00 0.00 1.00", "quadrupole_coupling_eQVzz/h_MHz": {"HSE06": 3.48, "DD-PBE0": 3.47, "r²SCAN": 3.23, "PBEsol": 3.06, "PBEsol on the mesh": 3.03}, "η_in_HSE06": 0.0}, {"nucleus": "²⁷Al", "count": 3, "place_Å": "1.58 -0.93 2.51", "from_the_nearest_atom_with_the_most_spin_Å": 1.86, "neighbours": "4 N at 1.86 to 1.91 Å", "spin_on_each_atom": {"HSE06": 0.0, "DD-PBE0": 0.0, "r²SCAN": 0.0, "PBEsol": 0.002, "PBEsol on the mesh": 0.002}, "spin_in_its_sphere_in_HSE06": {"s": -0.002, "p": -0.002, "d": 0.002}, "isotropic_a_MHz": {"HSE06": -14.8, "DD-PBE0": -14.7, "r²SCAN": -14.7, "PBEsol": -11.0, "PBEsol on the mesh": -11.2}, "axial_b_MHz": {"HSE06": 0.46, "DD-PBE0": 0.46, "r²SCAN": 0.35, "PBEsol": 0.44, "PBEsol on the mesh": 0.45}, "principal_values_in_HSE06_MHz": [-15.6, -15.0, -13.9], "axis_of_b_in_HSE06": "0.87 -0.50 0.01", "quadrupole_coupling_eQVzz/h_MHz": {"HSE06": 3.99, "DD-PBE0": 4.0, "r²SCAN": 3.89, "PBEsol": 3.93, "PBEsol on the mesh": 3.9}, "η_in_HSE06": 0.44}, {"nucleus": "¹⁴N", "count": 3, "place_Å": "-1.80 -1.05 -0.66", "from_the_nearest_atom_with_the_most_spin_Å": 3.49, "neighbours": "3 Al at 1.81 to 1.84 Å and 1 Ag at 2.18 Å", "spin_on_each_atom": {"HSE06": 0.065, "DD-PBE0": 0.065, "r²SCAN": 0.07, "PBEsol": 0.07, "PBEsol on the mesh": 0.071}, "spin_in_its_sphere_in_HSE06": {"s": 0.002, "p": 0.045}, "isotropic_a_MHz": {"HSE06": 3.12, "DD-PBE0": 3.03, "r²SCAN": 4.39, "PBEsol": 1.89, "PBEsol on the mesh": 1.82}, "core's_part_of_a_in_HSE06_MHz": -3.31, "axial_b_MHz": {"HSE06": 3.51, "DD-PBE0": 3.51, "r²SCAN": 3.7, "PBEsol": 3.5, "PBEsol on the mesh": 3.48}, "principal_values_in_HSE06_MHz": [10.1, -0.46, -0.32], "axis_of_b_in_HSE06": "0.57 0.33 0.75", "quadrupole_coupling_eQVzz/h_MHz": {"HSE06": 1.02, "DD-PBE0": 1.02, "r²SCAN": 1.03, "PBEsol": 1.11, "PBEsol on the mesh": 1.11}, "η_in_HSE06": 0.4}, {"nucleus": "¹⁴N", "count": 1, "place_Å": "0.00 -0.01 -3.04", "from_the_nearest_atom_with_the_most_spin_Å": 5.19, "neighbours": "4 Al at 1.91 Å", "spin_on_each_atom": {"HSE06": 0.027, "DD-PBE0": 0.027, "r²SCAN": 0.03, "PBEsol": 0.034, "PBEsol on the mesh": 0.034}, "spin_in_its_sphere_in_HSE06": {"s": 0.002, "p": 0.018}, "isotropic_a_MHz": {"HSE06": 6.28, "DD-PBE0": 6.29, "r²SCAN": 7.54, "PBEsol": 6.73, "PBEsol on the mesh": 6.81}, "core's_part_of_a_in_HSE06_MHz": -1.24, "axial_b_MHz": {"HSE06": 1.39, "DD-PBE0": 1.39, "r²SCAN": 1.54, "PBEsol": 1.62, "PBEsol on the mesh": 1.64}, "principal_values_in_HSE06_MHz": [9.06, 4.89, 4.89], "axis_of_b_in_HSE06": "0.00 0.00 1.00", "quadrupole_coupling_eQVzz/h_MHz": {"HSE06": 0.19, "DD-PBE0": 0.19, "r²SCAN": 0.21, "PBEsol": 0.23, "PBEsol on the mesh": 0.2}, "η_in_HSE06": 0.0}, {"nucleus": "²⁷Al", "count": 1, "place_Å": "0.00 -0.01 -4.95", "from_the_nearest_atom_with_the_most_spin_Å": 7.09, "neighbours": "4 N at 1.89 to 1.91 Å", "spin_on_each_atom": {"HSE06": 0.004, "DD-PBE0": 0.004, "r²SCAN": 0.004, "PBEsol": 0.005, "PBEsol on the mesh": 0.005}, "spin_in_its_sphere_in_HSE06": {"s": 0.001, "p": 0.002, "d": 0.001}, "isotropic_a_MHz": {"HSE06": 6.81, "DD-PBE0": 6.98, "r²SCAN": 8.53, "PBEsol": 8.86, "PBEsol on the mesh": 9.01}, "axial_b_MHz": {"HSE06": 1.02, "DD-PBE0": 1.03, "r²SCAN": 1.15, "PBEsol": 1.26, "PBEsol on the mesh": 1.31}, "principal_values_in_HSE06_MHz": [8.84, 5.79, 5.79], "axis_of_b_in_HSE06": "0.00 0.00 1.00", "quadrupole_coupling_eQVzz/h_MHz": {"HSE06": 1.28, "DD-PBE0": 1.29, "r²SCAN": 1.33, "PBEsol": 1.34, "PBEsol on the mesh": 1.31}, "η_in_HSE06": 0.0}, {"nucleus": "¹⁴N", "count": 3, "place_Å": "1.57 -0.92 4.42", "from_the_nearest_atom_with_the_most_spin_Å": 2.9, "neighbours": "4 Al at 1.88 to 1.91 Å", "spin_on_each_atom": {"HSE06": 0.018, "DD-PBE0": 0.018, "r²SCAN": 0.02, "PBEsol": 0.021, "PBEsol on the mesh": 0.021}, "spin_in_its_sphere_in_HSE06": {"s": 0.001, "p": 0.013}, "isotropic_a_MHz": {"HSE06": 2.46, "DD-PBE0": 2.45, "r²SCAN": 2.97, "PBEsol": 2.15, "PBEsol on the mesh": 2.13}, "core's_part_of_a_in_HSE06_MHz": -0.95, "axial_b_MHz": {"HSE06": 1.07, "DD-PBE0": 1.07, "r²SCAN": 1.16, "PBEsol": 1.15, "PBEsol on the mesh": 1.12}, "principal_values_in_HSE06_MHz": [4.6, 1.41, 1.38], "axis_of_b_in_HSE06": "0.53 -0.31 0.79", "quadrupole_coupling_eQVzz/h_MHz": {"HSE06": 0.09, "DD-PBE0": 0.09, "r²SCAN": 0.09, "PBEsol": 0.08, "PBEsol on the mesh": 0.08}}, {"nucleus": "²⁷Al", "count": 3, "place_Å": "-1.58 -0.92 -2.48", "from_the_nearest_atom_with_the_most_spin_Å": 4.97, "neighbours": "4 N at 1.84 to 1.91 Å", "spin_on_each_atom": {"HSE06": 0.004, "DD-PBE0": 0.004, "r²SCAN": 0.004, "PBEsol": 0.005, "PBEsol on the mesh": 0.005}, "spin_in_its_sphere_in_HSE06": {"p": 0.001, "d": 0.002}, "isotropic_a_MHz": {"HSE06": 1.86, "DD-PBE0": 2.05, "r²SCAN": 1.84, "PBEsol": 3.46, "PBEsol on the mesh": 3.67}, "axial_b_MHz": {"HSE06": 0.82, "DD-PBE0": 0.82, "r²SCAN": 0.89, "PBEsol": 1.0, "PBEsol on the mesh": 0.96}, "principal_values_in_HSE06_MHz": [3.5, 1.29, 0.8], "axis_of_b_in_HSE06": "-0.12 -0.07 0.99", "quadrupole_coupling_eQVzz/h_MHz": {"HSE06": -3.43, "DD-PBE0": -3.43, "r²SCAN": -3.26, "PBEsol": -3.27, "PBEsol on the mesh": -3.29}, "η_in_HSE06": 0.45}], "agreement_between_methods": {"about": "Each is against HSE06. The overlap is 1 − Σ|s − s′|/Σ(|s| + |s′|) over all atoms, and is 1 where their spins are the same. The counts and the mean are over the shells above that have a principal value of 5 MHz or more in HSE06, and the mean is of the changes' sizes, in the principal value whose axis lies nearest to that of HSE06's largest. DD-PBE0 has nearly HSE06's share of exact exchange in this host, so their agreement is little test.", "DD-PBE0": {"overlap_of_the_atoms'_spins": 1.0, "shells_with_the_same_sign_of_a": "6 of 6", "same_strongest_shell": true, "mean_change_in_the_largest_principal_value_percent": 1}, "r²SCAN": {"overlap_of_the_atoms'_spins": 0.96, "shells_with_the_same_sign_of_a": "6 of 6", "same_strongest_shell": true, "mean_change_in_the_largest_principal_value_percent": 14}, "PBEsol": {"overlap_of_the_atoms'_spins": 0.91, "shells_with_the_same_sign_of_a": "6 of 6", "same_strongest_shell": true, "mean_change_in_the_largest_principal_value_percent": 24}}, "host_crystal": {"space_group": "P6_3mc", "primitive_cell_Å": ["3.1071 0.0000 0.0000", "-1.5536 2.6908 0.0000", "0.0000 0.0000 4.9789"], "supercell_matrix": [[-4, 0, 0], [1, -2, 2], [2, 5, 0]], "nearest_image_Å": 12.4}, "run_times": ["a rough start in PBEsol or PBEsol+U, an HSE06 relaxation, and the couplings in HSE06 and then in the three other methods, and in PBEsol on a mesh, in VASP (160 atoms): 3,087 s on 16 vCPUs (AMD EPYC)."]}